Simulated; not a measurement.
{"formula": "Ag2SnTeSe2", "space_group": "Cmc2_1", "property": "second-order optical susceptibility", "method": {"name": "r²SCAN perturbation theory to third order, for the electrons at low frequency with the ions held, on the structure from r²SCAN+rVV10", "program": "The DFT code, with our own scripts for the figures over directions", "known_error": "The error of these figures isn't known, since our tests against measurement counted no such run."}, "notes": ["The response has local fields but no excitons, and keeps r²SCAN's own gap, which is about 0.3 eV on its k-mesh, though a mesh can miss the band edges.", "If spin–orbit coupling, which this response leaves out, makes the real gap narrower than r²SCAN's is without it, the electrons' response is probably larger, and if it closes or inverts the gap these values don't hold.", "Where a cation has a lone pair, as Pb, Bi and Sn can, r²SCAN can greatly overstate the polar distortion, as it did in PbTiO₃ and Sn₂P₂S₆.", "The remaining notes are on the crystal's structure and ground state.", "The ground state's two gaps alone don't show whether spin–orbit coupling has inverted the bands.", "r²SCAN+rVV10 puts Cu's and Ag's filled d levels too high, so such a compound's gap is typically 0.6 to 1.1 eV too narrow, and can close."], "caution": "Some of these results are doubtful; see the notes after them.", "structure": {"cell": {"a": 12.781, "b": 7.557, "c": 7.246}, "sites": [["Ag", "8b", 0.1724, 0.1549, 0], ["Sn", "4a", 0, 0.3161, 0.4534], ["Te", "4a", 0, 0.3271, 0.8446], ["Se", "8b", 0.1682, 0.1672, 0.3611]], "relaxed_in": "r²SCAN+rVV10", "starting_structure": "a calculated one from the Alexandria database"}, "values": {"powder_d_pm_per_V": null, "largest_d_with_pump_and_harmonic_polarised_alike_pm_per_V": null}, "ground_state": {"method": "r²SCAN+rVV10", "program": "dft", "energy_above_hull_meV_per_atom": 61, "magnetic_order": "none"}, "notes_on_the_results": {"notes": ["This run failed a check, so its figures are only in these notes, as calculated, and aren't given as values. In r²SCAN+rVV10 the gap is only 0.24 eV, under our limit of 0.3 eV, below which a response of third order may be far off. In r²SCAN+rVV10 the least direct gap is only 0.25 eV, under our limit of 0.7 eV, below which a response of third order depends strongly on the gap, and may not be converged.", "d = χ⁽²⁾/2 in pm/V, with x, y and z along a, b and c: d₃₃ = +593, d₃₁ = −154, d₃₂ = −36.0, and symmetry gives the rest.", "Kurtz and Perry's root mean square over orientations, as for a powder, is 247 pm/V. With the pump and its harmonic polarised alike, d reaches 593 pm/V, along c.", "The electrons' refractive index at low frequency is 3.176 for light polarised along a, 3.321 along b and 3.414 along c. Miller's ratio, the powder's d over the cube of the mean susceptibility of 9.92, is 0.252 pm/V. The run bounds its own numerical error at 2.25 pm/V in an entry of d."]}, "run_times": {"this_property": ["r²SCAN DFPT Raman tensors and χ⁽²⁾ with their ground state (12 atoms, 36 k-points, 288-point k-mesh for the density and further k-points of its own for the field's response): 28 min on 16 vCPUs (AMD EPYC)."]}}